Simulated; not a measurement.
{"formula": "TeI4", "space_group": "I4_1/amd", "property": "the gap and the moments in a hybrid functional", "method": {"name": "a hybrid functional, starting from the crystal as relaxed in r²SCAN+rVV10", "program": "dft", "settings": {"hybrid": "r2SCAN0"}, "run_in": "r²SCAN0", "as_run": ["The DFT code calculated the crystal as relaxed in r²SCAN+rVV10, with no atom moved, in r²SCAN0, which has 25% exact exchange at every range, with the rest of exchange and correlation from r²SCAN."], "in_general": "Bands and any moments are made self-consistent in the hybrid from the ground state's magnetic order, with atoms held and without spin–orbit coupling. The less a crystal screens, the more exact exchange it needs. In our tests against 125 nonmagnetic solids' measured gaps, HSE06 was mostly nearer where PBE0 gave under 5 eV, which averaged 0.5 too wide. PBE0 was nearer above. Beyond 6.5 eV both fell short. The DFT code gives the levels and the moments, and our own scripts find the band edges among them.", "caveats": ["Spin–orbit coupling, which is left out, may narrow this gap. In our tests on 207 iodides, pooled over methods from PBE and r²SCAN to hybrids and G₀W₀, it took 0.2 eV off the gap in the median, and up to 0.5."]}, "notes": ["The DFT code calculated the crystal as relaxed in r²SCAN+rVV10, with no atom moved, in r²SCAN0, which has 25% exact exchange at every range, with the rest of exchange and correlation from r²SCAN."], "values": {"band_gap_by_r²SCAN0_in_eV": 3.0}, "structure": {"origin_choice": 2, "cell": {"a": 16.895, "c": 11.79}, "sites": [["Te", "16h", 0, 0.1106, 0.229], ["I", "16h", 0, 0.12, 0.5051], ["I", "16h", 0, 0.1261, -0.005], ["I", "32i", 0.1237, 0.0015, 0.2399]], "relaxed_in": "r²SCAN+rVV10", "starting_structure": "a calculated one from the Materials Project"}, "notes_on_the_results": {"notes": ["Band gap (r²SCAN0): 3.00 eV, direct, at a point near k = (0, 0, 0.53). The valence bands are as high at a point near k = (0.31, 0, 0.47), to within 0.01 eV. Spin–orbit coupling, which is left out, may narrow this gap. In our tests on 207 iodides, pooled over methods from PBE and r²SCAN to hybrids and G₀W₀, it took 0.2 eV off the gap in the median, and up to 0.5. r²SCAN+rVV10's own gap is 1.75 eV, and its least direct gap is 1.79 eV. Here k is in the reciprocal axes of the conventional cell."]}, "run_times": {"this_calculation": ["r²SCAN0 single point with band energies (40 atoms, 3 k-points, bands at 3 k-points): 2.3 min on 32 vCPUs (AMD EPYC)."]}}